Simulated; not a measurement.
{"formula": "Fe3C", "space_group": "Pnma", "property": "relaxed structure and ground state", "method": {"name": "r²SCAN0", "program": "dft", "in_general": "The crystal is relaxed with density functional theory in a plane-wave PAW code, using r²SCAN0, a hybrid of r²SCAN with a quarter of exact exchange, with spin. DFT starts from a learned potential's guess (PET-MAD or PET-OMat) where that lies near the starting structure, and from the starting structure too where the guess goes far. A few collinear magnetic orders are tried wherever a moment survives, and the relaxation keeps the starting symmetry unless such an order lowers it. All this is at 0 K, for perfectly ordered crystals, without zero-point energy, spin–orbit coupling, a Hubbard U or long-range dispersion forces. Here r²SCAN relaxes each crystal first and searches its magnetic orders. r²SCAN0 then relaxes it again on a coarser k-mesh, and its energy is corrected to the usual mesh by the change that r²SCAN shows between the two. In HSE06, where we tested it, that leaves an error of about 2 meV per atom in an insulator, and up to 20 in a metal. Where both functionals give a crystal no moments and a gap of over 0.15 eV, and r²SCAN shows that the coarser mesh displaces its structure, that is corrected in the same way.", "caveats": ["In a magnetic alloy or element, r²SCAN0 has several states of the d orbitals, and one of lower symmetry may lie below this one. In our tests in HSE06 one did in four of eight such metals, by 0.04 to 0.21 eV per atom. Opposed spins can themselves lower the symmetry and reach such a state, so the difference between the two orders may be off by as much."]}, "notes": ["In a magnetic alloy or element, r²SCAN0 has several states of the d orbitals, and one of lower symmetry may lie below this one. In our tests in HSE06 one did in four of eight such metals, by 0.04 to 0.21 eV per atom. Opposed spins can themselves lower the symmetry and reach such a state, so the difference between the two orders may be off by as much.", "r²SCAN0 began from r²SCAN's result, and ran on a coarser k-mesh. Its energy is corrected to the usual mesh by the change that r²SCAN shows between the two, which in a metal leaves it uncertain by 5 to 20 meV per atom."], "values": {"volume_Å3_per_atom": 10.53, "density_g_per_cm3": 7.08, "formation_energy_eV_per_atom": 0.242, "band_gap_eV": 0.0, "magnetic_order": "ferromagnetic", "net_spin_moment_μB_per_formula_unit": 9.46, "largest_atomic_spin_moment_μB": 3.26}, "structure": {"cell": {"a": 5.252, "b": 6.599, "c": 4.862}, "sites": [["Fe", "4c", 0.0303, 0.25, 0.1685], ["Fe", "8d", 0.1931, 0.0573, 0.6368], ["C", "4c", 0.365, 0.25, 0.9406]], "relaxed_in": "r²SCAN0", "starting_structure": "a measured one from the Crystallography Open Database", "before_relaxation": {"space_group": "Pnma", "cell": {"a": 5.092, "b": 6.741, "c": 4.527}, "sites": [["Fe", "4c", 0.0388, 0.25, 0.1578], ["Fe", "8d", 0.1834, 0.0689, 0.6656], ["C", "4c", 0.3764, 0.25, 0.9426]]}}, "measured": ["Measured at an unlisted temperature: a = 5.092 Å, b = 6.741 Å and c = 4.527 Å (Fruchart et al., Journal of Solid State Chemistry, 1984; COD 1008725). The relaxed volume is 8.4% larger. In the measured cell, the relaxed fractional coordinates put every atom within 0.16 Å of its measured place."], "notes_on_the_results": {"notes": ["Relaxed Fe₃C: space group Pnma, 16 atoms in the primitive cell, 10.53 Å³ per atom, 7.08 g/cm³", "Neighbours: Fe1 has 2 C at 2.08 and 2.09 Å (147° apart) and 10 Fe at 2.50 to 2.74 Å. Fe2 has 3 C (1 at 2.15, 1 at 2.17 and 1 at 2.26 Å) and 10 Fe at 2.50 to 2.85 Å. C has 8 Fe at 2.08 to 2.26 Å.", "Formation energy: 0.242 eV per atom, from ferromagnetic bcc Fe (space group Im-3m) and graphite (space group P6_3/mmc).", "Magnetism: ferromagnetic, with a net moment of 9.46 μB per formula unit (μ₀M = 2.616 T). The moments within atomic spheres, whose radii are about 0.4 of each atom's shortest bond and so grow with it, are Fe1 3.19, Fe2 3.26 μB. r²SCAN searched the magnetic orders from 16 collinear starts, and its best with opposed spins was then relaxed in r²SCAN0 too. In r²SCAN0 that lies 58 meV per Fe above parallel spins, give or take 27 on these k-meshes. In r²SCAN itself, the best order with opposed spins lies 130 meV per Fe above parallel spins.", "r²SCAN had relaxed the crystal to 9.62 Å³ per atom.", "Band gap (r²SCAN0): none, so it is a metal."]}, "run_times": {"this_calculation": ["r²SCAN single point, 10 runs (16 atoms): from 26 s (90 k-points, spin-polarised) to 3.7 min (200 k-points, spin-polarised, light settings) on 4 vCPUs, summing to 18 min.", "r²SCAN single point, 13 runs (spin-polarised): from 20 s (16 atoms, 200 k-points, light settings) to 97 s (16 atoms, 560 k-points) on 16 vCPUs, summing to 9.4 min.", "r²SCAN relaxation, 6 runs (16 atoms, spin-polarised): from 85 s (240 k-points, 2 steps) to 4.4 min (240 k-points, 10 steps) on 16 vCPUs (Intel Xeon), summing to 18 min.", "r²SCAN0 single point, 4 runs (16 atoms, 72 k-points, spin-polarised): 12 to 26 min each on 16 vCPUs, summing to 75 min.", "r²SCAN0 relaxation, 3 runs (16 atoms, spin-polarised): from 23 min (90 k-points, 4 steps) to 88 min (72 k-points, 13 steps) on 16 vCPUs, summing to 2.5 h.", "Together these used 69 vCPU-hours."]}}